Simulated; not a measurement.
{"step": "TiCpCl3* + Al(CH3)2* → TiCpCl2* + Al(CH3)2Cl*", "abbreviations": {"Cp": "cyclopentadienyl, C5H5"}, "face": "γ-TiAl(110)", "about": "Part of a network of reactions for the thermal atomic layer deposition of TiAl on itself. The slab was cut from the crystal at rev-vdW-DF2's lattice (a = 2.808, c = 4.064 Å), and is 8.4 Å thick, with its lowest 57% of atoms held and Al outermost. Its indices are those of the usual four-atom cell, whose a is √2 times that one. In rev-vdW-DF2 it had the lowest surface energy, by only 1 to 3%, of 8 endings of 5 low-index faces that aren't polar, each in its smallest cell, at chemical potentials midway between those of the film's equilibria with its two neighbouring solids. In rev-vdW-DF2's tests of this slab with Cl, CO and an adatom, a finer k-mesh than the energies' moved an energy of adsorption by up to 0.02 eV (1.3%), a wider cell (where the site was the same) by 0.02 eV (1.4%), and more held layers by 0.09 eV (6.0%), where the percentages are of those energies' mean size. The film is taken to be this form of the crystal, though it may grow in another, or be amorphous. The clean slab has no moment in rev-vdW-DF2, but r²SCAN+rVV10 has a magnetic state that is 5 meV an atom lower, which isn't used.", "method": "Plane-wave PAW DFT in our DFT code. rev-vdW-DF2 made the structures and vibrations, from starts that learned potentials proposed, and r²SCAN+rVV10, optB88-vdW and RPBE are single points on those structures. optB88-vdW is close kin to rev-vdW-DF2, so their agreement shows little, and RPBE has no dispersion, so it binds large fragments too weakly. A star marks what is adsorbed. Each fragment is alone in its cell on a clean face, where a film that grows is crowded and rough. Energies are electronic, with no zero-point energy unless they say so. The slab is Al64Ti48, with its lowest 64 atoms held, in a cell of 1.83 nm² by 27.5 Å, with a dipole correction. Its k-mesh is 2×2 shifted for structures and 2×2 shifted for energies, which are extrapolated from a Gaussian smearing of 0.2 eV. Each energy had a search for lower electronic states. rev-vdW-DF2's also tested for a magnet, and the other methods have spin only where it found one. Wavenumbers are with the slab held still, so by the reduced mass the stretch of a bond to one of its atoms is too low, by up to about half where that atom is much the lighter. Reactants and products are each at their lowest found, and apart, from runs that aren't among those timed here. For a metal complex that any cycle doses, a whole silane, H2, O2, O3 and N2O, that is only among the forms in which it lands from the gas. Atoms count as bonded within 1.22 times the sum of their covalent radii plus 0.1 Å, and hollows of different stacking aren't told apart.", "search": "The learned potential PET-MAD began 18 scans and 40 guesses with the bonds half made, and refined the lowest, which it also tried at 24 other places. Another learned potential climbed from 32 copies of the lowest tops. DFT tried 4 of the lowest paths, and a lower one may exist. Moves between sites and conformers are taken to be faster than the step. One calculator jumped between all these structures, which is the likely cause of any warning on its trajectory's energy.", "known_errors": ["Against 15 barriers of small molecules on Ru, Rh, Ir and NiAl, derived from measurements (three are those of functionals that match molecular beams, one of them RPBE), the mean absolute error was 0.41 eV (46% of the mean size) in rev-vdW-DF2, 0.50 (55%) in r²SCAN+rVV10, 0.35 (39%) in optB88-vdW and 0.16 (18%) in RPBE. On average rev-vdW-DF2 put the 7 from the gas 0.56 eV (77%) too low, the 5 splittings on the surface 0.29 eV (31%) too low and the 3 recombinations 0.28 eV (22%) too high. In rev-vdW-DF2, 29 differences between them of over 0.2 eV (0.87 on average) were 58% off, and 86% had the right sign. So rev-vdW-DF2 missed our pass mark (0.2 eV and 25%, with differences under 50% off and 85% right in sign). RPBE met it. Trends between faces are barely tested. No measured case had a halogen, a precursor or a large ligand, or was on Mo or a silicide.", "In all 26 whole reactions that were checked against tabulated enthalpies (of metal halides, carbonyls and RuO₄), all four methods put the way from the gaseous precursor to the film too far uphill, by a mean 1.6 to 1.9 eV a molecule (47% to 57% of the mean size). Their spread doesn't show this error, and how it's shared among the steps is unknown.", "A random 162 steps were searched again on PET-MAD alone, about three times as hard and from another seed. In rev-vdW-DF2 its top was over 0.1 eV lower (about 14% of a typical barrier) in 24, and that much higher in 11. Only 10 of the lower ones were converged saddles that lead to the products, and those were at most 0.5 eV lower.", "As a test of the program alone, VASP made r²SCAN+rVV10 single points on the same structures for 1099 steps of smaller fragments without spin. Its barriers differed from our DFT code's by a mean 0.004 eV (0.6% of their mean size), and by at most 0.03."], "outcome": "On the lowest proposed path DFT couldn't converge this step's saddle, so the barrier is only an estimate, which may be too high or too low. The top is no stationary point: DFT relaxed it with its reacting coordinates held where PET-MAD's path was highest, and with springs on any other bond within the adsorbate that was about to part. ", "reaction_energy_eV": {"rev-vdW-DF2": -1.24, "r²SCAN+rVV10": -1.4, "optB88-vdW": -1.12, "RPBE": -0.7, "range": "0.70 eV, 63% of their mean size (0.28 eV without RPBE)", "signs": "agree"}, "in_rev-vdW-DF2": {"apart": {"TiCpCl3*": "Cl to 1 Al (×2)", "Al(CH3)2*": "Al to 4 Al and 1 Ti", "Al(CH3)2Cl*": "Al to 4 Al and 1 Ti; C to 1 Al; Cl to 1 Al", "TiCpCl2*": "Ti to 4 Al and 1 Ti; Cl to 1 Al (×2)"}, "at_the_top": {"bonds_to_the_slab_Å": {"Cl12–Al(s)": [2.34], "Cl13–Al(s)": [2.42], "Cl14–Al(s)": [2.31], "Al15–Ti(s)": [2.63], "Al15–Al(s)": [2.66, 2.81, 2.94, 3.04], "C16–Al(s)": [2.11]}, "own_bonds_Å": {"Ti1–C2": 2.36, "Ti1–C4": 2.37, "C2–C4": 1.42, "Ti1–C6": 2.37, "C4–C6": 1.42, "Ti1–C8": 2.35, "C6–C8": 1.42, "Ti1–C10": 2.35, "C2–C10": 1.42, "C8–C10": 1.43, "Ti1–Cl12": 2.49, "Ti1–Cl13": 2.47, "Ti1–Cl14": 2.46, "Al15–C16": 2.41, "Al15–C20": 1.98}, "bader_charge_e": -1.86, "bader_charges_e": {"Ti1": 1.54, "C2": -0.14, "C4": -0.12, "C6": -0.14, "C8": -0.14, "C10": -0.14, "Cl12": -0.82, "Cl13": -0.79, "Cl14": -0.81, "Al15": 0.91, "C16": -0.83, "C20": -0.69}, "work_function_eV": {"clean": 4.27, "with_it": 4.03}, "d_band_centre_of_the_bonded_atoms_when_clean_eV": 1.13, "moment_of_the_cell_μB": 1.23, "largest_move_of_a_slab_atom_Å": 0.27, "wavenumbers_cm-1": "15i 19 37 43 47 52 62 97 104 112 119 134 135 152 156 174 194 216 217 225 231 243 246 258 275 323 356 392 530 591 592 606 634 648 671 787 799 813 825 829 889 902 1001 1015 1054 1058 1126 1167 1182 1252 1358 1365 1379 1389 1394 1405 1420 1435 2889 2923 2940 2995 3001 3014 3129 3137 3144 3155 3162", "structure_Å": "Ti1 0.00 0.00 3.01; C2 0.17 0.00 5.36; H3 1.15 0.10 5.83; C4 -0.46 -1.21 5.00; H5 -0.05 -2.21 5.13; C6 -1.71 -0.90 4.38; H7 -2.40 -1.62 3.95; C8 -1.85 0.50 4.37; H9 -2.68 1.06 3.95; C10 -0.69 1.06 4.99; H11 -0.48 2.12 5.12; Cl12 -0.33 2.38 2.36; Cl13 2.38 0.53 2.62; Cl14 0.45 -2.35 2.42; Al15 0.41 5.17 1.35; C16 2.56 5.66 2.33; H17 3.66 5.73 2.43; H18 2.32 4.68 2.79; H19 2.14 6.46 2.96; C20 -0.48 5.58 3.06; H21 -1.54 5.30 3.03; H22 -0.01 5.06 3.92; H23 -0.42 6.66 3.25; Al(s) 0.14 2.53 0.08; Al(s) 2.45 0.84 0.22; Al(s) 0.19 -2.29 0.12; Ti(s) 0.26 5.02 -1.28; Al(s) -2.11 4.22 -0.07; Al(s) 0.39 7.59 -0.07; Al(s) 2.69 5.96 0.24"}}, "notes": ["TiCpCl3* is taken as it lands from the gas, with no full bond from its Ti to the slab. A form with one may be much lower, and may be the one in which it lands on another face.", "Whatever has over nine atoms other than H is in a wider cell than the rest. Each energy is taken against its own cell's clean slab.", "In r²SCAN+rVV10 the top lies below the reactants or the products, so the barrier is only the rise to the higher of those."], "doubts": ["Some of these results are doubtful; see the notes after them."], "notes_on_the_results": {"doubts": ["TiCpCl3* has a moment, but r²SCAN+rVV10 would make the whole slab a magnet. So that method ran without spin, and its energy includes rev-vdW-DF2's change with spin, of -0.10 eV.", "TiCpCl3* has a moment in RPBE that differs from rev-vdW-DF2's by over 2 μB, so that energy may include the slab's own magnetism.", "TiCpCl2* has a moment, but r²SCAN+rVV10 would make the whole slab a magnet. So that method ran without spin, and its energy includes rev-vdW-DF2's change with spin, of -0.02 eV.", "TiCpCl2* has a moment in RPBE that differs from rev-vdW-DF2's by over 2 μB, so that energy may include the slab's own magnetism.", "The top has a moment, but r²SCAN+rVV10 would make the whole slab a magnet. So that method ran without spin, and its energy includes rev-vdW-DF2's change with spin, of -0.18 eV.", "The top has a moment in RPBE that differs from rev-vdW-DF2's by over 2 μB, so that energy may include the slab's own magnetism."]}, "run_times": ["a search for a fragment's poses with the learned potential PET-MAD (126 atoms): 911 s on 16 vCPUs (AMD EPYC).", "a search for a step's saddles with the learned potential PET-MAD (135 atoms): 2,987 s on 16 vCPUs (AMD EPYC).", "rev-vdW-DF2 search for a saddle and its ends in our DFT code, with the learned potential PET-MAD choosing the steps, 2 runs (135 atoms): 970 to 4,063 s each on 16 vCPUs (AMD EPYC, Intel Xeon).", "rev-vdW-DF2 relaxation of a slab in our DFT code (112 atoms): 58 s on 16 vCPUs (AMD EPYC).", "rev-vdW-DF2 single point on a slab in our DFT code, with a search for lower electronic states, 4 runs (112 to 135 atoms): 32 to 728 s each on 16 vCPUs (AMD EPYC, Intel Xeon).", "r²SCAN+rVV10 single point on a slab in our DFT code, with a search for lower electronic states, 2 runs (112 to 135 atoms): 96 to 231 s each on 16 vCPUs (AMD EPYC, Intel Xeon).", "optB88-vdW single point on a slab in our DFT code, with a search for lower electronic states, 2 runs (112 to 135 atoms): 53 to 726 s each on 16 vCPUs (AMD EPYC).", "RPBE single point on a slab in our DFT code, with a search for lower electronic states, 2 runs (112 to 135 atoms): 35 to 379 s each on 16 vCPUs (AMD EPYC).", "searches for saddles and their ends with a learned potential, and not DFT (135 atoms): 12 s on one shared H100.", "rev-vdW-DF2 force constants of an adsorbate by finite differences in our DFT code, 4 runs (135 atoms): 1,748 to 5,791 s each on 16 vCPUs (AMD EPYC, Intel Xeon)."]}